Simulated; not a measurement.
{"formula": "Sc4RhPt3", "space_group": "P4/mmm", "property": "orbital make-up of the electronic states", "method": {"name": "r²SCAN, with Löwdin's projections of the states", "program": "our DFT code", "known_error": "In our tests on 61 crystals, our DFT code and VASP agreed within 0.05 eV on a centre and 1 point on a share nine times in ten, but another choice of orbitals often changes a share by 10 to 60% of itself, and typically moves a centre by 0.1 eV, or by 0.3 for an early metal's d and 0.7 for a metal's p."}, "notes": ["Our DFT code projects the states on free atoms' orbitals, made orthogonal by Löwdin's method, and our own script averages over energy, so counts and shares are approximate.", "A shell's centre is the mean energy of the middle 80% of its filled states, over all its element's atoms, and its marks are the means around their 10% and 90% points. Its count includes its share of the bonds, so a formally empty shell has one too.", "Energies are from the Fermi level, and states are counted down to −12 eV, or −17 for Sc 3d. A shell may have gaps between its marks, so its centre is a mean and needn't be a level. Weight in a distant band can pull a mark far out, and the centre too.", "Densities of states are of both spins, and are converged to about 5%, except beside narrow peaks and in dips. Those at the Fermi level are averaged over about 0.1 eV, so beside a steep edge they take in its tail.", "The rest of the states lies in shells that aren't named, such as most elements' outer s, or in no orbital, as between the atoms. Most metals' empty p shells aren't projected on, so their neighbours' counts and shares take in part of that weight.", "The d shell of Sc is wide enough to take in part of the neighbours' states, so its weight in the filled states and at the Fermi level can be too high.", "These states are calculated without spin–orbit coupling, which would split Pt 5d."], "structure": {"cell": {"a": 4.61, "c": 6.566}, "sites": [["Sc", "4i", 0, 0.5, 0.2491], ["Rh", "1a", 0, 0, 0], ["Pt", "1b", 0, 0, 0.5], ["Pt", "1c", 0.5, 0.5, 0], ["Pt", "1d", 0.5, 0.5, 0.5]], "relaxed_in": "r²SCAN", "starting_structure": "a calculated one from the Alexandria database"}, "values": {"filled_shells": {"Sc 3d": {"electrons_per_atom": 1.8, "centre_eV": -3.03, "lower_mark_eV": -5.1, "upper_mark_eV": -0.5}, "Rh 4d": {"electrons_per_atom": 8.5, "centre_eV": -2.72, "lower_mark_eV": -4.3, "upper_mark_eV": -1.6}, "Pt 5d": {"electrons_per_atom": 9.0, "centre_eV": -3.93, "lower_mark_eV": -5.0, "upper_mark_eV": -2.3}}, "states_at_the_fermi_level_per_eV_per_atom": 0.53, "mean_states_per_eV_per_atom_in_ranges_from_the_fermi_level": {"−1.5 to 0 eV": 0.4, "−0.3 to 0 eV": 0.53, "0 to 0.3 eV": 0.6, "0 to 1.5 eV": 1.0}, "shares_at_the_fermi_level_percent": {"Sc 3d": 41, "Pt 5d": 19, "Rh 4d": 11, "the rest": 29}, "states_at_the_fermi_level_per_eV_per_atom_of_its_element": {"Sc 3d": 0.43, "Rh 4d": 0.47, "Pt 5d": 0.26}}, "ground_state": {"method": "r²SCAN", "program": "our DFT code", "energy_above_hull_meV_per_atom": 18, "magnetic_order": "none"}, "notes_on_the_results": {"notes": ["Within 1.5 eV of the Fermi level the density of states, per eV and atom and averaged over about 0.1 eV, is highest (1.77) at +1.45 eV. Within 1.5 eV of the Fermi level it is lowest (0.21) at −0.85 eV."]}, "run_times": {"this_property": ["Our DFT code, r²SCAN single point with density of states (8 atoms, 384 k-points, 1,960-point k-mesh for the density of states): 12 s on 16 vCPUs (AMD EPYC)."]}}